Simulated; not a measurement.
{"formula": "Ba2SiO4", "space_group": "P2_1/m", "property": "large polarons", "method": {"name": "r²SCAN, by Fröhlich's model and Feynman's solution of it, from the band masses, the Born charges and the vibrations at Γ", "program": "dft", "known_error": "In our tests on six simple semiconductors and halides, the electrons' coupling lay within 20% of the value that follows from measurements in five (listed by Devreese, arXiv:cond-mat/0004497) and was half of it in CuCl (whose measured phonon we took from memory), and holes, edges of d or f bands and compounds of Pb, Bi or Po weren't tested."}, "notes": ["Masses are in electron masses, at the polar phonons' energy from each band edge, and α is the Fröhlich coupling. The model leaves out short-range forces, which can trap a carrier whatever its α.", "Here k is in the reciprocal vectors of the cell that is given.", "The remaining notes are on the crystal's structure and ground state.", "The gap in r²SCAN is typically 20 to 30% too narrow, by our tests."], "caution": "Some of these results are doubtful; see the notes after them.", "values": {"electron_frohlich_coupling": 2.99, "electron_polaron_binding_meV": 136, "electron_polaron_mass_m_e": 0.89, "hole_frohlich_coupling": null, "hole_polaron_binding_meV": null, "hole_polaron_mass_m_e": null, "mean_longitudinal_polar_phonon_meV": 43}, "structure": {"cell": {"a": 5.804, "b": 5.738, "c": 7.736, "beta": 105.3}, "sites": [["Ba", "2e", 0.2107, 0.25, 0.0234], ["Ba", "2e", 0.2763, 0.25, 0.5464], ["Si", "2e", 0.7784, 0.25, 0.2194], ["O", "2e", 0.5723, 0.25, 0.3294], ["O", "2e", 0.6633, 0.25, 1.002], ["O", "4f", 0.0479, 0.522, 0.7272]], "relaxed_in": "r²SCAN", "starting_structure": "a calculated one from the Open Quantum Materials Database"}, "ground_state": {"method": "r²SCAN", "program": "dft", "energy_above_hull_meV_per_atom": 74, "magnetic_order": "none"}, "notes_on_the_results": {"notes": ["ε∞ is 3.05 and ε₀ is 11.1, and 1/ε∞ − 1/ε₀, as a mean over directions, is 0.236. The longitudinal polar modes that screen most lie between 33 and 117 meV. One mean stands for them only roughly.", "Electrons, at Γ: the conductivity mass is 0.47, and α uses ⟨√m⟩² = 0.48. Summed over the polar modes, α is 2.99, and with a mean phonon of 43 meV the length √(ħ/2mω) is 13.6 Å. The polaron is bound by 136 meV, and its mass is 0.89.", "Holes, at the zone-boundary point k = (0.5, 0, −0.5): the conductivity mass is 8.0, and α uses ⟨√m⟩² = 12. Summed over the polar modes, α is 15.07, and with a mean phonon of 43 meV the length √(ħ/2mω) is 2.7 Å. The polaron is bound by 1170 meV, and its mass is 22000. With the band's anisotropy, the coupling is taken to add to the polaron's mass as α = 19.94 would in a round band. By direction and band, the masses run from about 3.3 to 45 or more, so one mass stands for them only roughly. The polaron's binding and mass are unsure, since so strongly coupled a carrier may well trap itself and hop, which a large polaron's model doesn't describe. None of these numbers for the holes counts as a value, since in r²SCAN another valley at a point near k = (0, 0.24, 0), or a flat stretch of the band, lies within 0.05 eV of their edge, and the model leaves that out.", "The remaining notes are on the crystal's structure and ground state.", "The crystal lies 74 meV per atom above another structure of this formula, one from the Materials Project in space group Pnma."]}, "run_times": {"this_property": ["r²SCAN DFPT Γ-point phonons, permittivity and Born charges with their ground state (14 atoms, 36 k-points, further k-points of its own for the field's response): 25 s on 16 vCPUs (Intel Xeon).", "r²SCAN single point with band energies, 2 runs (14 atoms, 36 k-points, bands at 105 k-points): 9 to 12 s each on 16 vCPUs (AMD EPYC).", "r²SCAN single point with band energies, 2 runs (14 atoms, 36 k-points, bands at 9 k-points): 9 to 11 s each on 4 vCPUs (AMD EPYC).", "Together these used 14 vCPU-minutes."]}}